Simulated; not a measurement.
{"formula": "AcNBr", "space_group": "C2/m", "property": "Bader charges", "method": {"name": "r²SCAN+rVV10, with Bader's analysis of the density", "program": "our DFT code", "known_error": "In our tests on over 100 crystals, our DFT code's and VASP's mean charges of an element differed by 0.01 e in the median, and by about 0.3 e at most, in perchlorates, where our DFT code's match a calculation with all the electrons."}, "notes": ["A Bader charge is not an oxidation state: in a salt it's usually smaller, and in an alloy it also counts how the atoms share the space.", "Our own script averages the atoms' charges, and gives any maximum of the density on a bond between two like atoms of a non-metal or metalloid to those atoms.", "The values leave out spin–orbit coupling."], "caution": "The crystal's structure or ground state is in some doubt; see the notes after the results.", "structure": {"cell": {"a": 7.795, "b": 3.972, "c": 10.164, "beta": 103.55}, "sites": [["Ac", "4i", 0.0914, 0, 0.3573], ["N", "4i", 0.4069, 0, 0.4691], ["Br", "4i", 0.2963, 0, 0.8466]], "relaxed_in": "r²SCAN+rVV10", "starting_structure": "a calculated one from the Open Quantum Materials Database"}, "values": {"mean_charges_e": {"Ac": 2.01, "N": -1.27, "Br": -0.75}, "mean_basin_volumes_Å3": {"Ac": 23.3, "N": 13.8, "Br": 39.2}}, "ground_state": {"method": "r²SCAN+rVV10", "program": "our DFT code", "energy_above_hull_meV_per_atom": 83, "magnetic_order": "none"}, "notes_on_the_results": {"notes": ["The remaining notes are on the crystal's structure and ground state.", "At its size, the gap in r²SCAN+rVV10 is typically 20 to 40% too narrow, by our tests, and can be under half the real one."]}, "run_times": {"this_property": ["Our DFT code, r²SCAN+rVV10 single point with Bader charges (6 atoms, 240 k-points): 30 s on 4 vCPUs (Intel Xeon)."]}}